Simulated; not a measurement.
{"formula": "FePtAl", "space_group": "Cmcm", "property": "plasma frequency and Fermi velocity", "method": {"name": "r²SCAN", "program": "The DFT code and BoltzTraP2 26.3.1", "known_error": "In our tests on 28 metals, its plasma frequencies missed the measured ones by 13% in the median and were mostly too high, most of all in the magnets Fe and FeSn, at 1.7 and 2.6 times the measured."}, "notes": ["BoltzTraP2 interpolated the bands from 399 irreducible k-points. The sums over the Fermi surface are at 300 K, without spin–orbit coupling. The plasma frequency is Drude's, unscreened. All electrons are taken to have one mean free path λ, which isn't calculated. Correlations that make electrons heavier are left out.", "These are the figures of the magnetic order that is given, and can change much with that order.", "The remaining notes are on the crystal's structure and ground state.", "r²SCAN puts the magnetic metals Cr, Fe and Co too low in energy beside many of their compounds, so one that has been made can seem unstable, most of all where that element is among its competing phases.", "r²SCAN can give a metal moments that are too large, or that the real one lacks, and can choose the wrong order."], "structure": {"cell": {"a": 3.305, "b": 12.567, "c": 3.943}, "sites": [["Fe", "4c", 0, 0.2494, 0.25], ["Pt", "4c", 0, 0.9177, 0.25], ["Al", "4c", 0, 0.5879, 0.25]], "relaxed_in": "r²SCAN", "starting_structure": "a calculated one from the Alexandria database"}, "values": {"plasma_frequency_eV": 5.25, "rms_fermi_velocity_1e5_m_per_s": 6.21, "resistivity_times_mean_free_path_1e-16_ohm_m2": 12.9, "lowest_plasma_frequency_eV": 3.71, "highest_plasma_frequency_eV": 6.46, "resistivity_times_mean_free_path_along_best_axis_1e-16_ohm_m2": 8.97, "resistivity_times_mean_free_path_along_worst_axis_1e-16_ohm_m2": 23.6, "spin_polarisation_of_current_percent": 30}, "ground_state": {"method": "r²SCAN", "program": "dft", "energy_above_hull_meV_per_atom": 84, "magnetic_order": "ferromagnetic"}, "notes_on_the_results": {"notes": ["The plasma frequency is 6.46 eV along a, 5.21 along c and 3.71 along b, with a root mean square of 5.25.", "The resistivity times λ is 8.97 × 10⁻¹⁶ Ω m² along a, 12.8 along c and 23.6 along b, with a harmonic mean of 12.9.", "The mean plasma frequency is 4.22 eV for the majority spin and 3.12 eV for the minority spin, which add in squares. In these sums the two spins have 0.11 and 0.26 states per eV and atom, with root-mean-square velocities of 9.09 and 4.42 × 10⁵ m/s. With one relaxation time, the current's spin polarisation is 30%, in favour of the majority spin."]}, "run_times": {"this_property": ["r²SCAN single point with band energies, 3 runs (6 atoms, 1,120 k-points, spin-polarised): from 8 s (bands at 168 k-points) to 13 s (bands at 320 k-points) on 16 vCPUs (AMD EPYC), summing to 29 s.", "BoltzTraP2, band interpolation and Boltzmann transport, 2 runs (6 atoms, 8 bands): 19 s (168 irreducible k-points) and 19 s (399 irreducible k-points) on 4 vCPUs (Intel Xeon).", "Together these used 10 vCPU-minutes."]}}